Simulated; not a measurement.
{"material": "Pd₃P on β-Ga₂O₃(100)", "family": "contacts to zinc oxide and gallium oxide", "design": {"semiconductor": "beta-Ga2O3", "face": "(100)", "contact": "Pd3P"}, "name": "Pd₃P on β-Ga₂O₃(100)", "semiconductor": "beta-Ga2O3", "semiconductor_face": "(100)", "contact": "Pd3P", "contact_structure": "relaxed from COD 1539070", "contact_space_group": "Pnma", "spin": "none, so any magnetic order is left out", "terminating_element": null, "segregated_element": null, "method": "Periodic cells of alternating semiconductor and contact, each with two interfaces and its own orientation of the contact, which takes the strain. The learned potential PET-MAD chose each cell's endings and arrangement. The DFT code then relaxed all but the semiconductor's middle in r²SCAN (PAW, 480 eV). A barrier joins r²SCAN's Fermi level to the bulk's HSE06 band edges through the electrostatic potential in that middle. It and the interface energy are means of the cell's two interfaces. The interface energy is against the bulk semiconductor and the strained contact, whose strain energy is the learned potential's, at the chemical potentials given, which are in the middle of any range that is left free, and against the pure element for any added atoms. That with no reservoir has each cell at the potentials that favour it least, of those that the two crystals allow. A relaxation has settled once its forces are under 0.12 eV/Å and the next step promises under 0.03 eV, or once they are under 0.35 eV/Å and two steps have gained under 0.03 eV.", "check_against_measurements": {"summary": "This method failed its comparison with measurements on such contacts. Against published electron barriers of 28 contacts on ZnO and β-Ga₂O₃, it was 0.57 eV off (root mean square), and 0.28 eV too low on average. The difference between two contacts was 0.75 eV off, which is worse than the 0.25 eV of predicting none, as it makes barriers vary with the metal far more than measured ones do. Compounds and interface energies are unchecked. That comparison came before the search was made to favour stoichiometric faces, and a rerun of most of its cases was still worse than predicting none. The calculated gaps of ZnO and β-Ga₂O₃ are only 2.50 and 4.19 eV, against a measured 3.35 (as quoted in Allen's thesis, University of Canterbury, 2008) and 4.88 (as quoted by Mock et al., Physical Review B 96, 245205, 2017), so hole barriers are probably too low. So these values are this method's, and aren't known to be a real contact's.", "properties": {}}, "notes": ["with one cell, the barrier is that of the arrangement found, and another search could give a different one", "every interface is clean and at 0 K; the search lets the outer 3 to 4 Å of each crystal mix, which for a reactive metal can take up most or all of the contact, as that may be only 11 Å thick", "the search is short and can miss the lowest arrangement, and the barriers have no image lowering or band bending", "the k-mesh is shifted to leave out the zone's centre, so states at a band's very edge aren't sampled; a negative barrier means that the Fermi level lies in the band, and its size is rough", "in choosing the cells, any more or less O than a stoichiometric face has was priced at whichever end of the semiconductor's range of chemical potentials favours it least"], "caution": "Some of these results are doubtful; see the notes after them.", "electron_barrier_eV": 0.92, "hole_barrier_eV": 3.27, "hse06_band_gap_eV": 4.19, "interface_energy_J_per_m2": 1.64, "interface_energy_with_no_reservoir_J_per_m2": 1.64, "values_are": "means over the cells", "cells_without_a_result": 0, "barrier_standard_error_eV": 0.27, "barrier_standard_error_is": "from the 0.27 eV by which such a contact's cells usually scatter", "chemical_potentials_against_the_elements_eV": {"Ga": -2.61, "O": -1.74, "Pd": -0.35, "P": -1.04}, "cells": [{"contact_face": "(011)", "contact_strains_percent": [0.1, -3.5], "area_angstrom2": 52.9, "formula": "Ga48O72P12Pd36", "electron_barrier_eV": 0.92, "hole_barrier_eV": 3.27, "interface_energy_J_per_m2": 1.64, "k_mesh": [6, 4, 1], "largest_force_eV_per_angstrom": 0.106, "relaxation_settled": true, "thickest_mixed_layer_angstrom": 0.0, "contact_atoms": 48, "contact_atoms_over_3.6_angstrom_from_the_semiconductors": 34, "structure_from_the_learned_potential": {"lattice_angstrom": [[0.0, 5.808, 0.0], [-9.115, 0.0, 0.0], [-2.139, 2.096, 38.245]], "species": ["Pd", "Pd", "P", "P", "Pd", "Pd", "Pd", "Pd", "P", "P", "Pd", "Pd", "Pd", "Pd", "O", "O", "O", "O", "O", "O", "Ga", "Ga", "Ga", "Ga", "Ga", "Ga", "O", "O", "O", "O", "O", "O", "Ga", "Ga", "Ga", "Ga", "Ga", "Ga", "O", "O", "O", "O", "O", "O", "O", "O", "O", "O", "O", "O", "Ga", "Ga", "Ga", "Ga", "Ga", "Ga", "O", "O", "O", "O", "O", "O", "Ga", "Ga", "Ga", "Ga", "Ga", "Ga", "O", "O", "O", "O", "O", "O", "O", "O", "O", "O", "O", "O", "Ga", "Ga", "Ga", "Ga", "Ga", "Ga", "O", "O", "O", "O", "O", "O", "Ga", "Ga", "Ga", "Ga", "Ga", "Ga", "O", "O", "O", "O", "O", "O", "O", "O", "O", "O", "O", "O", "Ga", "Ga", "Ga", "Ga", "Ga", "Ga", "O", "O", "O", "O", "O", "O", "Ga", "Ga", "Ga", "Ga", "Ga", "Ga", "O", "O", "O", "O", "O", "O", "Pd", "Pd", "Pd", "Pd", "P", "P", "Pd", "Pd", "Pd", "Pd", "P", "P", "Pd", "Pd", "Pd", "Pd", "Pd", "Pd", "Pd", "Pd", "P", "P", "Pd", "Pd", "Pd", "Pd", "P", "P", "Pd", "Pd", "Pd", "Pd", "Pd", "Pd"], "cartesian_positions_angstrom": [[-5.774, 5.05, -15.933], [-1.139, 0.146, -15.923], [-2.646, 1.87, -15.644], [-7.269, 3.335, -15.451], [-5.189, 2.193, -15.192], [-0.582, 3.084, -15.152], [-3.504, 0.159, -14.328], [-8.034, 5.1, -14.154], [-5.902, 0.426, -13.882], [-1.353, 4.848, -13.843], [-2.929, 3.19, -13.68], [-7.426, 2.118, -13.458], [-1.044, 1.145, -13.22], [-5.423, 4.15, -13.195], [-7.61, 1.66, -11.046], [-1.478, 1.624, -11.024], [-4.559, 1.7, -11.013], [-4.563, 4.256, -10.99], [-7.62, 4.198, -10.961], [-1.505, 4.17, -10.917], [-3.042, 2.938, -10.799], [-6.09, 2.941, -10.764], [-9.106, 2.947, -10.698], [-7.598, 0.034, -10.083], [-4.557, 0.09, -10.07], [-1.512, 0.008, -10.038], [-6.082, 0.076, -9.047], [-3.041, 0.07, -9.036], [-9.1, 0.065, -9.027], [-3.037, 2.9, -8.892], [-6.084, 2.909, -8.872], [-9.11, 2.886, -8.83], [-4.554, 2.94, -7.839], [-1.534, 2.937, -7.816], [-7.585, 2.941, -7.796], [-6.073, 5.765, -7.054], [-3.043, 5.764, -7.05], [0.002, 5.761, -7.047], [-4.557, 4.559, -7.008], [-1.523, 4.564, -7.005], [-7.59, 4.565, -6.986], [-4.557, 1.348, -6.898], [-1.525, 1.341, -6.888], [-7.589, 1.34, -6.882], [-3.04, 0.154, -5.064], [-0.002, 0.155, -5.063], [-6.071, 0.155, -5.063], [-3.038, 2.77, -4.931], [0.0, 2.77, -4.931], [-6.076, 2.77, -4.931], [-1.519, 1.561, -4.864], [-7.596, 1.561, -4.864], [-4.557, 1.561, -4.864], [-3.038, 4.38, -4.054], [0.0, 4.38, -4.054], [-6.076, 4.38, -4.054], [-1.519, 4.423, -3.02], [-7.596, 4.423, -3.02], [-4.557, 4.423, -3.02], [-1.519, 1.426, -2.931], [-7.596, 1.426, -2.931], [-4.557, 1.426, -2.931], [0.0, 1.469, -1.897], [-6.076, 1.469, -1.897], [-3.038, 1.469, -1.897], [-1.519, 4.288, -1.087], [-7.596, 4.288, -1.087], [-4.557, 4.288, -1.087], [0.0, 3.079, -1.02], [-6.076, 3.079, -1.02], [-3.038, 3.079, -1.02], [0.0, 5.69, -0.913], [-6.076, 5.69, -0.913], [-3.038, 5.69, -0.913], [-1.519, 4.504, 0.913], [-7.596, 4.504, 0.913], [-4.557, 4.504, 0.913], [-1.519, 1.308, 1.02], [-7.596, 1.308, 1.02], [-4.557, 1.308, 1.02], [0.0, 0.099, 1.087], [-6.076, 0.099, 1.087], [-3.038, 0.099, 1.087], [-1.519, 2.918, 1.897], [-7.596, 2.918, 1.897], [-4.557, 2.918, 1.897], [0.0, 2.961, 2.931], [-6.076, 2.961, 2.931], [-3.038, 2.961, 2.931], [0.0, 5.772, 3.02], [-6.076, 5.772, 3.02], [-3.038, 5.772, 3.02], [-7.596, 0.006, 4.054], [-4.557, 0.006, 4.054], [-1.519, 0.006, 4.054], [0.0, 2.826, 4.864], [-6.076, 2.826, 4.864], [-3.038, 2.826, 4.864], [-7.596, 1.616, 4.931], [-4.557, 1.616, 4.931], [-1.519, 1.616, 4.931], [-7.593, 4.232, 5.064], [-4.554, 4.233, 5.065], [-1.524, 4.232, 5.064], [-0.005, 3.045, 6.883], [-6.07, 3.044, 6.888], [-3.037, 3.038, 6.898], [-0.005, 5.628, 6.99], [-6.073, 5.628, 7.007], [-3.038, 5.633, 7.01], [-7.598, 4.433, 7.049], [-4.554, 4.43, 7.051], [-1.522, 4.429, 7.056], [-0.009, 1.446, 7.799], [-6.061, 1.449, 7.815], [-3.039, 1.446, 7.838], [-7.599, 1.496, 8.83], [-1.511, 1.474, 8.872], [-4.557, 1.483, 8.888], [-7.608, 4.319, 9.029], [-4.552, 4.314, 9.036], [-1.512, 4.306, 9.049], [-6.082, 4.379, 10.041], [-3.037, 4.297, 10.074], [-9.111, 4.353, 10.086], [-7.604, 1.44, 10.7], [-1.505, 1.445, 10.764], [-4.554, 1.447, 10.794], [-6.089, 0.215, 10.92], [-9.09, 0.187, 10.966], [-3.031, 0.13, 10.99], [-3.038, 2.682, 11.012], [-6.115, 2.76, 11.024], [-9.098, 2.726, 11.048], [-2.168, 0.259, 13.202], [-6.543, 3.266, 13.22], [-0.162, 2.29, 13.466], [-4.661, 1.214, 13.689], [-6.241, 5.37, 13.852], [-1.688, 3.986, 13.893], [-8.666, 5.119, 14.158], [-4.088, 4.254, 14.339], [-7.009, 1.331, 15.157], [-2.404, 2.218, 15.199], [-0.325, 1.072, 15.455], [-4.944, 2.54, 15.65], [-6.45, 4.264, 15.933], [-1.813, 5.163, 15.943], [-8.998, 3.123, 16.422], [-4.403, 0.458, 16.486], [-8.342, 0.217, 17.378], [-3.709, 3.401, 17.428], [-1.709, 1.405, 17.944], [-6.287, 2.207, 17.891], [-7.772, 3.962, 18.21], [-3.18, 5.475, 18.275], [-1.18, 4.285, 18.704], [-5.728, 5.109, 18.688], [-8.554, 2.225, 19.545], [-4.0, 1.405, 19.565], [-1.955, 2.545, 20.038], [-6.557, 1.032, 19.985], [-8.021, 5.1, 20.308], [-3.44, 4.297, 20.367], [-6.022, 3.105, 20.823], [-1.386, 0.484, 20.873], [-5.32, 0.241, 21.766], [-0.732, 3.379, 21.83]]}, "structure_relaxed_in_r2scan": {"lattice_angstrom": [[0.0, 5.808, 0.0], [-9.115, 0.0, 0.0], [-2.066, 2.205, 38.479]], "species": ["Pd", "Pd", "P", "P", "Pd", "Pd", "Pd", "Pd", "P", "P", "Pd", "Pd", "Pd", "Pd", "O", "O", "O", "O", "O", "O", "Ga", "Ga", "Ga", "Ga", "Ga", "Ga", "O", "O", "O", "O", "O", "O", "Ga", "Ga", "Ga", "Ga", "Ga", "Ga", "O", "O", "O", "O", "O", "O", "O", "O", "O", "O", "O", "O", "Ga", "Ga", "Ga", "Ga", "Ga", "Ga", "O", "O", "O", "O", "O", "O", "Ga", "Ga", "Ga", "Ga", "Ga", "Ga", "O", "O", "O", "O", "O", "O", "O", "O", "O", "O", "O", "O", "Ga", "Ga", "Ga", "Ga", "Ga", "Ga", "O", "O", "O", "O", "O", "O", "Ga", "Ga", "Ga", "Ga", "Ga", "Ga", "O", "O", "O", "O", "O", "O", "O", "O", "O", "O", "O", "O", "Ga", "Ga", "Ga", "Ga", "Ga", "Ga", "O", "O", "O", "O", "O", "O", "Ga", "Ga", "Ga", "Ga", "Ga", "Ga", "O", "O", "O", "O", "O", "O", "Pd", "Pd", "Pd", "Pd", "P", "P", "Pd", "Pd", "Pd", "Pd", "P", "P", "Pd", "Pd", "Pd", "Pd", "Pd", "Pd", "Pd", "Pd", "P", "P", "Pd", "Pd", "Pd", "Pd", "P", "P", "Pd", "Pd", "Pd", "Pd", "Pd", "Pd"], "cartesian_positions_angstrom": [[-5.715, 4.972, -16.003], [-1.115, 0.117, -15.967], [-2.693, 1.792, -15.716], [-7.266, 3.276, -15.655], [-5.181, 2.132, -15.307], [-0.606, 2.967, -15.29], [-3.486, 0.117, -14.341], [-8.0, 4.984, -14.29], [-5.841, 0.356, -13.908], [-1.261, 4.741, -13.891], [-2.909, 3.159, -13.755], [-7.458, 1.998, -13.693], [-1.026, 1.044, -13.236], [-5.462, 4.03, -13.256], [-7.618, 1.688, -10.98], [-1.48, 1.651, -10.991], [-4.564, 1.71, -10.958], [-4.564, 4.248, -10.915], [-7.618, 4.217, -10.908], [-1.497, 4.189, -10.874], [-3.043, 2.959, -10.816], [-6.093, 2.954, -10.764], [-9.103, 2.966, -10.688], [-7.6, 0.059, -10.065], [-4.56, 0.09, -10.057], [-1.513, 0.034, -10.033], [-6.084, 0.084, -9.006], [-3.039, 0.079, -9.003], [-9.108, 0.073, -8.99], [-3.032, 2.91, -8.872], [-6.087, 2.922, -8.844], [-9.112, 2.901, -8.799], [-4.551, 2.948, -7.847], [-1.538, 2.948, -7.813], [-7.586, 2.949, -7.792], [-6.073, 5.765, -7.058], [-3.043, 5.766, -7.054], [-0.0, 5.762, -7.048], [-4.556, 4.558, -6.971], [-1.525, 4.563, -6.957], [-7.592, 4.565, -6.943], [-4.557, 1.354, -6.872], [-1.526, 1.348, -6.861], [-7.592, 1.345, -6.855], [-3.042, 0.163, -5.035], [-0.003, 0.163, -5.034], [-6.07, 0.163, -5.036], [-3.038, 2.77, -4.931], [0.0, 2.77, -4.931], [-6.076, 2.77, -4.931], [-1.519, 1.561, -4.864], [-7.596, 1.561, -4.864], [-4.557, 1.561, -4.864], [-3.038, 4.38, -4.054], [0.0, 4.38, -4.054], [-6.076, 4.38, -4.054], [-1.519, 4.423, -3.02], [-7.596, 4.423, -3.02], [-4.557, 4.423, -3.02], [-1.519, 1.426, -2.931], [-7.596, 1.426, -2.931], [-4.557, 1.426, -2.931], [0.0, 1.469, -1.897], [-6.076, 1.469, -1.897], [-3.038, 1.469, -1.897], [-1.519, 4.288, -1.087], [-7.596, 4.288, -1.087], [-4.557, 4.288, -1.087], [0.0, 3.079, -1.02], [-6.076, 3.079, -1.02], [-3.038, 3.079, -1.02], [0.0, 5.69, -0.913], [-6.076, 5.69, -0.913], [-3.038, 5.69, -0.913], [-1.519, 4.504, 0.913], [-7.596, 4.504, 0.913], [-4.557, 4.504, 0.913], [-1.519, 1.308, 1.02], [-7.596, 1.308, 1.02], [-4.557, 1.308, 1.02], [0.0, 0.099, 1.087], [-6.076, 0.099, 1.087], [-3.038, 0.099, 1.087], [-1.519, 2.918, 1.897], [-7.596, 2.918, 1.897], [-4.557, 2.918, 1.897], [0.0, 2.961, 2.931], [-6.076, 2.961, 2.931], [-3.038, 2.961, 2.931], [0.0, 5.772, 3.02], [-6.076, 5.772, 3.02], [-3.038, 5.772, 3.02], [-7.596, 0.006, 4.054], [-4.557, 0.006, 4.054], [-1.519, 0.006, 4.054], [0.0, 2.826, 4.864], [-6.076, 2.826, 4.864], [-3.038, 2.826, 4.864], [-7.596, 1.616, 4.931], [-4.557, 1.616, 4.931], [-1.519, 1.616, 4.931], [-7.593, 4.223, 5.033], [-4.554, 4.224, 5.034], [-1.526, 4.223, 5.035], [-0.005, 3.044, 6.852], [-6.07, 3.041, 6.859], [-3.04, 3.035, 6.87], [-0.004, 5.631, 6.938], [-6.071, 5.633, 6.953], [-3.04, 5.638, 6.968], [-7.596, 4.434, 7.045], [-4.554, 4.43, 7.05], [-1.523, 4.431, 7.055], [-0.011, 1.438, 7.787], [-6.058, 1.44, 7.809], [-3.045, 1.44, 7.844], [-7.599, 1.486, 8.793], [-1.509, 1.466, 8.839], [-4.564, 1.477, 8.868], [-7.605, 4.314, 8.985], [-4.558, 4.308, 8.998], [-1.512, 4.303, 9.002], [-6.084, 4.353, 10.026], [-3.036, 4.295, 10.05], [-9.111, 4.329, 10.061], [-7.608, 1.42, 10.681], [-1.503, 1.434, 10.757], [-4.554, 1.428, 10.813], [-6.101, 0.197, 10.867], [-9.093, 0.17, 10.903], [-3.032, 0.138, 10.907], [-3.032, 2.677, 10.952], [-6.117, 2.735, 10.98], [-9.093, 2.699, 10.975], [-2.156, 0.342, 13.234], [-6.59, 3.331, 13.217], [-0.159, 2.376, 13.666], [-4.707, 1.218, 13.731], [-6.354, 5.443, 13.869], [-1.775, 4.018, 13.887], [-8.731, 5.198, 14.266], [-4.13, 4.258, 14.317], [-7.011, 1.408, 15.265], [-2.436, 2.243, 15.282], [-0.351, 1.098, 15.63], [-4.925, 2.584, 15.693], [-6.502, 4.258, 15.942], [-1.902, 5.211, 15.978], [-9.028, 3.172, 16.536], [-4.472, 0.478, 16.534], [-8.289, 0.283, 17.478], [-3.708, 3.373, 17.508], [-1.668, 1.381, 18.102], [-6.229, 2.29, 18.075], [-7.785, 3.994, 18.284], [-3.225, 5.49, 18.29], [-1.195, 4.295, 18.746], [-5.743, 5.176, 18.741], [-8.487, 2.278, 19.706], [-3.94, 1.398, 19.708], [-1.899, 2.58, 20.169], [-6.456, 1.084, 20.159], [-8.013, 5.194, 20.35], [-3.454, 4.284, 20.375], [-5.974, 3.2, 20.946], [-1.394, 0.483, 20.973], [-5.21, 0.292, 21.917], [-0.654, 3.407, 21.914]]}}], "notes_on_the_results": {"notes": ["the valence edge is the highest level on the k-mesh, without spin–orbit coupling, so the gap and the hole barrier may be a little over this method's converged values"]}, "run_times": ["structure search with the learned potential PET-MAD (168 atoms): 900 s on 16 vCPUs (AMD EPYC).", "r²SCAN relaxation (168 atoms): 355 s on 16 vCPUs (Intel Xeon).", "r²SCAN single point (168 atoms): 1,366 s on 16 vCPUs (Intel Xeon)."]}